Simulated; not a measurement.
{"formula": "NiRhF6", "space_group": "R-3", "property": "orbital make-up of the electronic states", "method": {"name": "r²SCAN+U (U = 2.4 eV on Ni), with Löwdin's projections of the states", "program": "our DFT code", "known_error": "In our tests on eleven compounds of Cr to Ni, VASP's U, which acts on other orbitals than our DFT code's, gave the d states 1 to 9 points more of the valence edge, in one made the lowest empty state another band's, and moved the d states' centre up by up to 0.4 eV and the anion's p down by up to 0.6 in the five where those were compared, while another choice of orbitals often changes a share by 10 to 60% of itself."}, "notes": ["Our DFT code projects the states on free atoms' orbitals, made orthogonal by Löwdin's method, and our own script averages over energy, so counts and shares are approximate.", "A shell's centre is the mean energy of the middle 80% of its filled states, over all its element's atoms, and its marks are the means around their 10% and 90% points. Its count includes its share of the bonds, so a formally empty shell has one too.", "What a shell has below the lowest energy that is counted, as in the 2s bands of N, O and F, is left out, so its count can be short.", "Energies are from the valence-band top, and states are counted down to −12 eV. A shell may have gaps between its marks, so its centre is a mean and needn't be a level. Weight in a distant band can pull a mark far out, and the centre too.", "The U lowers the filled states of the shell that it acts on and raises the empty ones, so these figures depend on its size.", "The shares of the highest filled and the lowest empty state are means over any states that are degenerate with them. Those within 0.3 eV can differ, since a flatter band nearby can outweigh that state.", "The rest of the states lies in shells that aren't named, such as most elements' outer s, or in no orbital, as between the atoms. Most metals' empty p shells aren't projected on, so their neighbours' counts and shares take in part of that weight.", "The remaining notes are on the crystal's structure and ground state.", "r²SCAN+U can choose the wrong magnetic order, or give one to a crystal that really has none."], "caution": "The crystal's structure or ground state is in some doubt; see the notes after the results.", "values": {"filled_shells": {"Ni 3d": {"electrons_per_atom": 8.1, "centre_eV": -2.49, "lower_mark_eV": -5.5, "upper_mark_eV": -1.2}, "Rh 4d": {"electrons_per_atom": 6.6, "centre_eV": -3.14, "lower_mark_eV": -6.7, "upper_mark_eV": -0.1}, "F 2p": {"electrons_per_atom": 5.6, "centre_eV": -3.87, "lower_mark_eV": -6.2, "upper_mark_eV": -1.7}}, "shares_within_0.3_eV_of_the_valence_band_top_percent": {"Rh 4d": 58, "F 2p": 35, "Ni 3d": 5, "the rest": 2}, "shares_within_0.3_eV_of_the_conduction_band_bottom_percent": {"Rh 4d": 65, "F 2p": 32, "Ni 3d": 2, "the rest": 1}, "shares_of_the_highest_filled_state_percent": {"Rh 4d": 60, "F 2p": 37, "Ni 3d": 2, "the rest": 1}, "shares_of_the_lowest_empty_state_percent": {"Rh 4d": 68, "F 2p": 31, "the rest": 1}, "other_spins_edge_below_the_valence_band_top_eV": 0.16, "other_spins_edge_above_the_conduction_band_bottom_eV": 2.01, "top_and_bottom_have_opposite_spins": false}, "structure": {"cell": {"a": 4.933, "c": 13.535}, "sites": [["Ni", "3a", 0, 0, 0], ["Rh", "3b", 0, 0, 0.5], ["F", "18f", 0.01, 0.3584, 0.2495]], "relaxed_in": "r²SCAN+U (U = 2.4 eV on Ni)", "starting_structure": "a calculated one from the Open Quantum Materials Database"}, "ground_state": {"method": "r²SCAN+U", "program": "our DFT code", "energy_above_hull_meV_per_atom": 0, "magnetic_order": "ferromagnetic"}, "notes_on_the_results": {"notes": ["The remaining notes are on the crystal's structure and ground state.", "The crystal's relaxation began in space group P-1 with 8 atoms in the primitive cell, and ended within 0.03 Å of the higher symmetry of space group R-3.", "The electrons with a U may settle in several states, and this is the lowest that a search found in this cell.", "The crystal has moments on Rh, which has no U, and in our tests on such compounds the gap in r²SCAN+U was typically a third of HSE06's.", "The ground state leaves out spin–orbit coupling, which is strong on Rh, and can change or remove the moments, and with them the order and any gap."]}, "run_times": {"this_property": ["Our DFT code, r²SCAN+U single point with density of states (8 atoms, 7×7×7 k-mesh, 14×14×14 k-mesh for the density of states, spin-polarised): 29 s on 16 vCPUs (AMD EPYC)."]}}